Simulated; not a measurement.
{"formula": "PdAgAu2", "space_group": "P4/mmm", "property": "Bader charges", "method": {"name": "r²SCAN, with Bader's analysis of the density", "program": "our DFT code", "known_error": "In our tests on over 100 crystals, our DFT code's and VASP's mean charges of an element differed by 0.01 e in the median, and by about 0.3 e at most, in perchlorates, where our DFT code's match a calculation with all the electrons."}, "notes": ["A Bader charge is not an oxidation state: in a salt it's usually smaller, and in an alloy it also counts how the atoms share the space.", "Our own script averages the atoms' charges, and gives any maximum of the density on a bond between two like atoms of a non-metal or metalloid to those atoms.", "Electrons between the atoms, as in an electride, count as an atom's unless the density has a maximum there.", "The values leave out spin–orbit coupling."], "caution": "The crystal's structure or ground state is in some doubt; see the notes after the results.", "structure": {"cell": {"a": 4.058, "c": 4.064}, "sites": [["Pd", "1a", 0, 0, 0], ["Ag", "1c", 0.5, 0.5, 0], ["Au", "2e", 0, 0.5, 0.5]], "relaxed_in": "r²SCAN", "starting_structure": "a calculated one from the Alexandria database"}, "values": {"mean_charges_e": {"Pd": 0.0, "Ag": 0.28, "Au": -0.14}, "mean_basin_volumes_Å3": {"Pd": 15.9, "Ag": 15.0, "Au": 18.0}}, "ground_state": {"method": "r²SCAN", "program": "our DFT code", "energy_above_hull_meV_per_atom": 0, "magnetic_order": "none"}, "notes_on_the_results": {"notes": ["The remaining notes are on the crystal's structure and ground state.", "Learned potentials relaxed some other structures of this formula and put them higher, and DFT didn't calculate them, so one may still be lower."]}, "run_times": {"this_property": ["Our DFT code, r²SCAN single point with Bader charges (4 atoms, 3,136 k-points): 20 s on 4 vCPUs (AMD EPYC)."]}}